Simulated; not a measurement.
{"formula": "TbTe", "space_group": "Fm-3m", "property": "Bader charges", "method": {"name": "r²SCAN+rVV10, with Bader's analysis of the density", "program": "our DFT code", "known_error": "In our tests on ten compounds of lanthanides with 4f in the core, our DFT code's charge on the lanthanide was 0.03 to 0.08 e higher than VASP's, and no other element's differed by more."}, "notes": ["A Bader charge is not an oxidation state: in a salt it's usually smaller, and in an alloy it also counts how the atoms share the space.", "Our own script averages the atoms' charges, and gives any maximum of the density on a bond between two like atoms of a non-metal or metalloid to those atoms.", "Electrons between the atoms, as in an electride, count as an atom's unless the density has a maximum there.", "The values leave out spin–orbit coupling.", "The remaining notes are on the crystal's structure and ground state.", "A real form can lie above another if it is made at high pressure or temperature. DFT can also misrank two forms, as r²SCAN puts rutile above anatase, and hcp Co above bcc.", "Tb is calculated as trivalent, with its 4f electrons held in the core, so their moment and levels are left out. Its PAW file is pslibrary's, regenerated with an added f projector that was set by agreement with VASP.", "The ground state's values with spin–orbit coupling are our DFT code's without it, plus the changes that VASP finds in r²SCAN, since our DFT code can't add it with our PAW files that hold 4f electrons in the core."], "caution": "The crystal's structure or ground state is in some doubt; see the notes after the results.", "structure": {"cell": {"a": 6.136}, "sites": [["Tb", "4a", 0, 0, 0], ["Te", "4b", 0.5, 0.5, 0.5]], "relaxed_in": "r²SCAN+rVV10", "starting_structure": "a measured one from the Crystallography Open Database"}, "values": {"mean_charges_e": {"Tb": 1.53, "Te": -1.53}, "mean_basin_volumes_Å3": {"Tb": 18.9, "Te": 38.8}}, "ground_state": {"method": "r²SCAN+rVV10", "program": "our DFT code", "energy_above_hull_meV_per_atom": 33, "magnetic_order_without_4f_moments": "none"}, "notes_on_the_results": {"notes": ["The remaining notes are on the crystal's structure and ground state.", "The crystal lies 33 meV per atom above another structure of this formula, one from OQMD in space group P6_3/mmc."]}, "run_times": {"this_property": ["Our DFT code, r²SCAN+rVV10 single point with Bader charges (2 atoms, 15×15×15 k-mesh): 6 s on 4 vCPUs (AMD EPYC)."]}}